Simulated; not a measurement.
{"property": "how strain changes a point defect's energies", "host": "WC-type TaN", "formula": "TaN", "defect": "In on a site of Ta", "symbol": "In_Ta", "method": "Plane-wave PAW DFT, in a supercell of 96 sites with 5×5×4 k-points, Methfessel–Paxton smearing of 0.2 eV and the defect's own symmetry, at 0 K and without vibrations, dispersion or spin–orbit coupling. It started on that site and was rattled and relaxed, and no other site was searched. PBEsol relaxed the atoms to 0.005 eV/Å without strain, and to 0.01 at each strain of the series. r²SCAN and RPBE each moved the atoms again, without strain. Each method has its own lattice and elastic constants, and its cutoff's middle is 510 eV in PBEsol, 570 eV in r²SCAN and 510 eV in RPBE. Each relaxed cell was searched for lower electronic states of that symmetry. A strained one starts from the unstrained structure and magnetic order, so another form may come lower under strain. Dipoles come from the stress less the perfect supercell's, averaged over the defect's own symmetry.", "known_error": "On about 4×4×4 k-points the main method (PBEsol, or RPBE in Fe, Co and Ni) missed 63 measured volumes of solutes and vacancies in elemental metals by just over 25% of their mean size on average, with every clear sign right, which narrowly fails a mark that was set beforehand. It was worst in iron and for both vacancies that were checked, whose contractions came out about twice the measured ones. No compound was checked. The series' departures from straight lines depend on the k-mesh, and are unsure.", "definitions": "Strain and stress are positive in tension. The conventional cell's a lies along x and its b in the plane of x and y, and tensors are listed as xx, yy, zz, yz, xz and xy. The elastic dipole is minus the formation energy's slope in the strain, with the atoms' chemical potentials fixed. The relaxation volume is that energy's slope in the pressure, where 1 Å³ is 6.24 meV/GPa. It's the crystal's change of volume at a fixed number of sites. An atom's listed neighbours are only its nearest, and may leave out bonds that are over about a tenth longer. Under biaxial strain the crystal is a film on the named plane with a free face, and under uniaxial stress a bar along the named direction with free sides, both by linear elasticity.", "notes": ["In this host the slopes under biaxial strain or uniaxial stress may depend on the k-mesh. In three of eight repeats on a finer k-mesh in non-cubic metals, a single defect's slope under biaxial strain or uniaxial stress moved by 12 to 17%, while its volume held."], "host_crystal": {"space_group": "P-6m2", "a_b_c_Å": {"PBEsol": [2.924, 2.924, 2.871], "r²SCAN": [2.936, 2.936, 2.885], "RPBE": [2.964, 2.964, 2.913]}, "volume_per_atom_Å3": {"PBEsol": 10.63, "r²SCAN": 10.77, "RPBE": 11.08}, "bulk_modulus_GPa": {"PBEsol": 359, "r²SCAN": 356, "RPBE": 319}, "elastic_constants_in_PBEsol_GPa": {"C11": 666, "C12": 216, "C13": 156, "C33": 852, "C44": 254, "C66": 225}}, "structure_in_PBEsol": {"point_group_within_0.04_Å": "-6m2", "in_words": "One In has 6 N at 2.35 Å, and lies on a site of Ta, which in the perfect crystal has 6 neighbours at a mean 2.22 Å.", "nearest_atoms_Å": ["In 0.00 0.00 0.00", "N 0.00 1.78 -1.54", "N 1.54 -0.89 -1.54", "N -1.54 -0.89 -1.54", "N 0.00 1.78 1.54", "N 1.54 -0.89 1.54", "N -1.54 -0.89 1.54"]}, "Bader_charges_and_volumes_in_PBEsol": "In +1.01 e and 12.5 Å³; the perfect host's N -1.57 e and 9.6 Å³; the perfect host's Ta +1.57 e and 11.6 Å³", "elastic_dipole_eV": {"PBEsol": [8.7, 8.7, 12.0, 0.0, 0.0, 0.0], "r²SCAN": [8.8, 8.8, 12.3, 0.0, 0.0, 0.0], "RPBE": [8.9, 8.9, 13.2, 0.0, 0.0, 0.0]}, "relaxation_volume_Å3": {"PBEsol": 4.3, "r²SCAN": 4.4, "RPBE": 5.1}, "slopes_of_the_formation_energy": {"meV_per_%_of_biaxial_strain": {"(0 0 1)": {"PBEsol": -130, "r²SCAN": -133, "RPBE": -133}}, "meV_per_%_of_strain_under_uniaxial_stress": {"[1 0 0]": {"PBEsol": -46, "r²SCAN": -47, "RPBE": -47}}}, "agreement_of_the_methods": "Each of the defect's volumes and slopes has 3 methods. Of the 3 that aren't close to zero, they agree on every sign, and their range is a median 3% of the largest size.", "series_in_PBEsol": {"hydrostatic_pressure": {"volume_change_%": [-1.5, 0.0, 1.5], "pressure_GPa": [5.57, 0.0, -5.19], "defect": {"change_in_formation_energy_meV": [143, 0, -147], "mean_distance_from_In_to_its_6_nearest_N_Å": [2.336, 2.352, 2.369]}}, "biaxial_strain_on_(0 0 1)": {"strain_%": [-2.0, -1.0, 0.0, 1.0, 2.0], "stress_GPa": [-17.87, -8.59, 0.0, 7.93, 15.24], "volume_change_per_unit_strain": 1.63, "defect": {"change_in_formation_energy_meV": [228, 121, 0, -139, -297], "mean_distance_from_In_to_its_6_nearest_N_Å": [2.325, 2.338, 2.352, 2.367, 2.383]}}, "uniaxial_stress_along_[1 0 0]": {"strain_%": [-1.0, 0.0, 1.0], "stress_GPa": [-6.01, 0.0, 5.63], "volume_change_per_unit_strain": 0.58, "defect": {"change_in_formation_energy_meV": [53, 0, -39], "mean_distance_from_In_to_its_6_nearest_N_Å": [2.347, 2.352, 2.357]}}}, "run_times": ["PBEsol relaxation, in the DFT code (96 atoms): 26 s on 32 vCPUs (AMD EPYC).", "PBEsol relaxation and search for lower states of the perfect supercell, in the DFT code (96 atoms): 102 s on 32 vCPUs (AMD EPYC).", "PBEsol relaxation and search for lower states, in the DFT code (96 atoms): 481 s on 32 vCPUs (AMD EPYC).", "PBEsol relaxations and searches for lower states under strain of the perfect supercell, in the DFT code, 3 runs (96 atoms): 244 to 500 s each on 32 vCPUs (AMD EPYC).", "PBEsol relaxations and searches for lower states under strain, in the DFT code, 3 runs (96 atoms): 1,079 to 1,353 s each on 32 vCPUs (AMD EPYC, AMD EPYC 9755, Intel Xeon).", "r²SCAN relaxation and search for lower states of the perfect supercell, in the DFT code (96 atoms): 177 s on 32 vCPUs (AMD EPYC).", "r²SCAN relaxation and search for lower states, in the DFT code (96 atoms): 902 s on 32 vCPUs (Intel Xeon).", "RPBE relaxation and search for lower states of the perfect supercell, in the DFT code (96 atoms): 99 s on 32 vCPUs (AMD EPYC).", "RPBE relaxation and search for lower states, in the DFT code (96 atoms): 467 s on 32 vCPUs (Intel Xeon)."]}